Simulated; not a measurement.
{"property": "core-level binding energies and their shifts (XPS)", "surface": "α-cristobalite SiO₂(101) with 4.9 single silanols per nm²", "species": "What this step leaves on the surface.", "step": "Co-reactant's ligand exchange, on α-cristobalite SiO₂(101) with 4.9 single silanols per nm²: first Hf(NEt₂)₄ binds at O–H and loses NEt₂ as HNEt₂; and in this step H₂O replaces the grafted group's NEt₂ with OH, releasing HNEt₂", "equation": "O–Hf(NEt₂)₃* + H₂O → O–Hf(NEt₂)₂(OH)* + HNEt₂", "notation": "A star marks what is bound to the surface. The atoms before a grafted atom count the surface's hydrogens that its ligands have taken, and it may be bonded to more. NEt₂ is diethylamido.", "molecules": ["Hf(NEt₂)₄, tetrakis(diethylamido)hafnium", "H₂O, water", "HNEt₂, diethylamine"], "structure_from": "r²SCAN+rVV10 in our DFT code relaxed it, after a search with a learned potential. Nothing here shows that the step occurs, and the product may have lower forms.", "series": ["Core levels after a step on several surfaces: first Hf(NEt₂)₄ binds at X–H and loses NEt₂ as HNEt₂; and in this step H₂O replaces the grafted group's NEt₂ with OH, releasing HNEt₂, changing the surface", "Core levels after a step on α-cristobalite SiO₂(101) with 4.9 single silanols per nm²: first M(NEt₂)₄ binds at O–H and loses NEt₂ as HNEt₂; and in this step H₂O replaces the grafted group's NEt₂ with OH, releasing HNEt₂, changing the central atom M", "Core levels after a step on α-cristobalite SiO₂(101) with 4.9 single silanols per nm²: first HfL₄ binds at O–H and loses L as HL; and in this step H₂O replaces the grafted group's L with OH, releasing HL, changing the ligand L", "Core levels after a step on α-cristobalite SiO₂(101) with 4.9 single silanols per nm²: first Hf(NEt₂)₄ binds at O–H and loses NEt₂ as HNEt₂; and in this step HY replaces the grafted group's NEt₂ with Y, releasing HNEt₂, changing the molecule HY"], "slab": "The slab was cut from the bulk crystal, with two sheets of tetrahedra. Its lowest layers are held at the bulk's places, and their cut bonds are capped with H. Its top was annealed with the learned potential PET-MAD-S 1.6, and r²SCAN+rVV10 then chose among several forms. Here its cell has 65 O, 32 Si, 36 H, Hf, 8 C and 2 N in all, on 1.63 nm², which makes 0.61 of the added species per nm².", "definition": "A binding energy is the energy that takes one electron out of that atom's core shell, with the other electrons relaxed and the nuclei held, as in the main line of an X-ray photoelectron spectrum (XPS). It counts from the clean face's vacuum level, with the substrate's own lines held where they are on the clean face, as spectra are aligned in practice. A measured spectrum counts from the sample's Fermi level, and so lies several eV lower, so it's the distances between the lines here, the substrate's included, that compare with one. A shift is this line less the other, so that a positive one is a higher binding energy. Its initial-state part is the change in the depth of the shell's Kohn–Sham level without a hole, and its final-state part is the rest, which is negative where the hole is better screened. Satellites, multiplets and vibrations are left out.", "method": "Plane-wave PAW DFT in VASP 6.6.1, in r²SCAN, HSE06 and PBEsol, all on that one structure, with a cutoff of 450 eV, real-space projectors, Gaussian smearing of 0.05 eV, the Γ point, and the Coulomb kernel cut off across the vacuum. The PAW files are O, Si_GW, H, Hf_sv_GW, C and N_GW. Each energy is the difference of two self-consistent total energies, with and without the hole (ΔSCF). The hole is spherical and has no spin, and the rest of the core is frozen. The runs have no spin. The electron leaves the slab. Our own classical correction turns the thin slab, with a hole in every cell, into a thick solid with one hole. It treats the hole as a charge in a layered dielectric (after Komsa and Pasquarello, Phys. Rev. Lett. 110, 095505, 2013), whose permittivity is the slab's own answer to a field in r²SCAN. With a hole the bands' fillings are held, with few or no empty bands, so VASP's warnings of too few bands and of their order are expected. The energy is minimised until a step gains under 3 meV, or for at most 16 steps (twice, if those still gain over 30), in PBEsol from the ground state's orbitals, and then in each other functional from the last one's. That aims at the state which grows out of the ground state, though where the hole pulls an empty level down, electrons can drift into it. Charges are Bader's, from critic2, and count the hole's own. They're only a rough guide to a shift, since a hole makes its atom's basin swell, and the border between two atoms of one element moves easily. So a species' gain of Bader electrons overstates what the hole draws from the slab, most of all where its atom is bonded to the surface. A bond here is a distance within about 0.4 Å of the sum of two covalent radii.", "scale": "The calculation gives only differences, so each functional is made to match one measured line of each element, which no shift depends on: Hf 4f7/2 at 14.2 eV from the Fermi level in hafnium (as given by the X-Ray Data Booklet), with HSE06 made to match r²SCAN on HfCl4 gas instead; O 1s at 539.9 eV in H2O gas (as given by Ozaki et al., 2016); N 1s at 405.52 eV in NH3 gas (as given by Jana and Herbert, 2023); C 1s at 290.84 eV in CH4 gas (as given by Wang and Chong, 2025); Si 2p3/2 at 107.1 eV in SiH4 gas (our estimate from the 107.3 eV that Ozaki et al., 2016 give for Si 2p, which we take for the doublet's centre). ", "known_errors": "Our lab check was on OH, water and small molecules on oxides, half of them on TiO₂. r²SCAN missed 14 measured shifts between two lines of one element in one sample by 0.30 eV on average, or 11% of their mean size (HSE06 by 0.31 eV and PBEsol by 0.29 eV), and by 1.1 at most, and had the right sign in 14 of the 14 of 0.2 eV or more. It missed 4 distances between lines of unlike elements by 0.34 eV on average, or 0.16% (HSE06 by 0.26 eV and PBEsol by 0.53 eV), and by 0.5 at most. That met our own marks. It had no case like this one, with such a species on this sort of substrate, so these values' errors may be larger. A transition metal's own line in a compound is less sure: r²SCAN missed 6 measured shifts of Ti, Cr, Fe and Co between gases by 0.45 eV on average, or 18% (HSE06 by 0.30 eV). The scale of Hf is set in a metallic crystal, and carries over to other materials less well. On such scales r²SCAN's binding energies of gases were off from measurements by -0.1 to +0.1 eV for Sn, -1.2 to -0.3 eV for Ti, -1.1 to -0.3 eV for Cr, +0.3 to +0.4 eV for Fe and +0.2 to +0.9 eV for Co (at most 0.3%), and no other element was tested. A distance between such a line and another element's has that error too, and shifts between like compounds should be surer. On the molecules by which we chose the PAW files, r²SCAN's shifts differed on average from those of all-electron PySCF, whose whole core relaxes, by 0.04 eV for Hf (2%; 3 molecules; 0.25 eV in the final-state part alone), 0.03 eV for O (2%; 8 molecules; 0.05 eV in the final-state part alone), 0.04 eV for N (1%; 8 molecules; 0.02 eV in the final-state part alone), 0.05 eV for C (1%; 10 molecules; 0.03 eV in the final-state part alone) and 0.18 eV for Si (7%; 6 molecules; 0.11 eV in the final-state part alone). In tests on a few insulators and semiconductors, a line moved by 0.03 eV on average and 0.16 at most with the holes twice as far apart, at the same coverage (21 holes, in PBEsol); by 0.03 eV on average and 0.10 at most with a thicker slab (9 holes, in PBEsol); by 0.01 eV on average and 0.08 at most with a finer k-mesh (15 holes, in PBEsol); by 0.03 eV on average and 0.13 at most with a cutoff of 600 eV and exact projectors (9 holes, in r²SCAN). Between our thin slabs of one compound, the distance of the substrate's own lines from each other varies by up to about 0.4 eV (0.7 in SrTiO₃). No shift of a surface species from a free molecule was checked against measurements, and such a one also has the error of the face's vacuum level. The lines are for this coverage, and include the field of the species in the other cells. In three PBEsol tests outside metals, a quarter of the coverage moved a line by 0.14 to 0.37 eV, or 14 to 27% of the species' change to the vacuum level. A line also depends on its structure: bonds 0.02 Å shorter moved one molecule's Hf 4f by 0.22 eV.", "substrate": {"about": "Its own lines are of a hole on one atom near the clean slab's middle, which is only 4 Å under its outermost atoms, moved by their initial-state shifts to the mean of that element's atoms there.", "binding_energy_eV": {"Si 2p3/2": {"r²SCAN": 108.64, "HSE06": 108.69, "PBEsol": 108.4}, "O 1s": {"r²SCAN": 537.97, "HSE06": 537.95, "PBEsol": 537.94}}, "electronic_permittivity_in_the_slab's_middle_in_r²SCAN": 2.2, "change_of_the_vacuum_level_from_the_clean_face's_in_r²SCAN_eV": -0.32}, "lines": [{"line": "Hf 4f7/2", "atom": "Hf1", "which_is": "Hf in C8H21HfN2O, bonded to O and 2 N, and to 2 O of the surface", "atoms_like_it_with_itself": 1, "bond_lengths_ang": {"O": [2.01], "N": [2.01, 2.04], "surface O": [1.98, 2.54]}, "height_over_the_clean_face's_outermost_heavy_atom_ang": 1.4, "binding_energy_eV": {"r²SCAN": 21.09, "HSE06": 21.1, "PBEsol": 20.78}, "shifts": [{"from": "free Hf(NEt2)4's Hf bonded to 4 N", "eV": {"r²SCAN": 1.04, "HSE06": 1.06, "PBEsol": 1.0}, "initial-state_part_in_r²SCAN_eV": 1.26, "final-state_part_in_r²SCAN_eV": -0.22}], "in_r²SCAN": {"bader_charge_without_and_with_the_hole_e": [2.48, 2.53], "species'_gain_of_bader_electrons_with_the_hole": 0.21, "correction_for_the_hole's_images_already_included_eV": 2.26}}, {"line": "O 1s", "atom": "O2", "which_is": "O in C8H21HfN2O, bonded to H and Hf", "atoms_like_it_with_itself": 1, "bond_lengths_ang": {"H": [0.96], "Hf": [2.01]}, "hydrogen_bonds": ["accepted from O, 1.66 Å from the H"], "height_over_the_clean_face's_outermost_heavy_atom_ang": 1.4, "binding_energy_eV": {"r²SCAN": 537.05, "HSE06": 537.04, "PBEsol": 537.07}, "shifts": [{"from": "the substrate's own line", "eV": {"r²SCAN": -0.92, "HSE06": -0.91, "PBEsol": -0.87}, "initial-state_part_in_r²SCAN_eV": -0.73, "final-state_part_in_r²SCAN_eV": -0.19}, {"from": "free H2O's O bonded to 2 H", "eV": {"r²SCAN": -2.85, "HSE06": -2.86, "PBEsol": -2.83}, "initial-state_part_in_r²SCAN_eV": -0.15, "final-state_part_in_r²SCAN_eV": -2.7}], "in_r²SCAN": {"bader_charge_without_and_with_the_hole_e": [-1.31, null], "species'_gain_of_bader_electrons_with_the_hole": 0.13, "correction_for_the_hole's_images_already_included_eV": 2.23}}, {"line": "N 1s", "atom": "N3", "which_is": "N in C8H21HfN2O, bonded to 2 C and Hf", "atoms_like_it_with_itself": 2, "bond_lengths_ang": {"C": [1.45, 1.46], "Hf": [2.01]}, "height_over_the_clean_face's_outermost_heavy_atom_ang": 2.6, "binding_energy_eV": {"r²SCAN": 402.57, "HSE06": 402.62, "PBEsol": 402.76}, "shifts": [{"from": "free Hf(NEt2)4's N bonded to 2 C and Hf", "eV": {"r²SCAN": 0.02, "HSE06": 0.01, "PBEsol": 0.02}, "initial-state_part_in_r²SCAN_eV": 0.42, "final-state_part_in_r²SCAN_eV": -0.4}], "in_r²SCAN": {"bader_charge_without_and_with_the_hole_e": [-1.29, -1.2], "species'_gain_of_bader_electrons_with_the_hole": 0.11, "range_of_the_like_atoms'_initial-state_shifts_from_this_one_eV": [0.0, 0.24], "correction_for_the_hole's_images_already_included_eV": 2.31}}, {"line": "C 1s", "atom": "C4", "which_is": "C in C8H21HfN2O, bonded to 2 H, N and C", "atoms_like_it_with_itself": 4, "bond_lengths_ang": {"H": [1.1, 1.1], "N": [1.46], "C": [1.53]}, "height_over_the_clean_face's_outermost_heavy_atom_ang": 2.1, "binding_energy_eV": {"r²SCAN": 290.54, "HSE06": 290.58, "PBEsol": 290.55}, "shifts": [{"from": "free Hf(NEt2)4's C bonded to 2 H, N and C (the mean of 8 such atoms, at 290.67 eV in r²SCAN, which lie from 290.57 to 290.90)", "eV": {"r²SCAN": -0.13, "HSE06": -0.13, "PBEsol": -0.14}, "initial-state_part_in_r²SCAN_eV": 0.33, "final-state_part_in_r²SCAN_eV": -0.46}], "in_r²SCAN": {"bader_charge_without_and_with_the_hole_e": [0.44, -0.72], "species'_gain_of_bader_electrons_with_the_hole": 0.08, "range_of_the_like_atoms'_initial-state_shifts_from_this_one_eV": [-0.06, 0.43], "correction_for_the_hole's_images_already_included_eV": 2.28}}, {"line": "C 1s", "atom": "C5", "which_is": "C in C8H21HfN2O, bonded to 3 H and C", "atoms_like_it_with_itself": 4, "bond_lengths_ang": {"H": [1.09, 1.09, 1.09], "C": [1.53]}, "height_over_the_clean_face's_outermost_heavy_atom_ang": 5.0, "binding_energy_eV": {"r²SCAN": 289.94, "HSE06": 289.96, "PBEsol": 289.96}, "shifts": [{"from": "free Hf(NEt2)4's C bonded to 3 H and C", "eV": {"r²SCAN": -0.04, "HSE06": -0.04, "PBEsol": -0.02}, "initial-state_part_in_r²SCAN_eV": 0.27, "final-state_part_in_r²SCAN_eV": -0.31}], "in_r²SCAN": {"bader_charge_without_and_with_the_hole_e": [0.05, -1.1], "species'_gain_of_bader_electrons_with_the_hole": 0.08, "range_of_the_like_atoms'_initial-state_shifts_from_this_one_eV": [-0.1, 0.39], "correction_for_the_hole's_images_already_included_eV": 2.5}}, {"line": "O 1s", "atom": "O6", "which_is": "surface O bonded to H and Si, and to Hf of the species", "atoms_like_it_with_itself": 1, "bond_lengths_ang": {"H": [0.97], "Si": [1.65], "species Hf": [2.54]}, "height_over_the_clean_face's_outermost_heavy_atom_ang": 0.0, "binding_energy_eV": {"r²SCAN": 538.82, "HSE06": 538.84, "PBEsol": 538.71}, "shifts": [{"from": "the substrate's own line", "eV": {"r²SCAN": 0.85, "HSE06": 0.88, "PBEsol": 0.77}, "initial-state_part_in_r²SCAN_eV": 0.78, "final-state_part_in_r²SCAN_eV": 0.07}], "in_r²SCAN": {"bader_charge_without_and_with_the_hole_e": [-1.5, -0.91], "correction_for_the_hole's_images_already_included_eV": 2.14}}, {"line": "O 1s", "atom": "O7", "which_is": "surface O bonded to Si, and to Hf of the species", "atoms_like_it_with_itself": 1, "bond_lengths_ang": {"Si": [1.59], "species Hf": [1.98]}, "height_over_the_clean_face's_outermost_heavy_atom_ang": -0.3, "binding_energy_eV": {"r²SCAN": 536.39, "HSE06": 536.37, "PBEsol": 536.42}, "shifts": [{"from": "the substrate's own line", "eV": {"r²SCAN": -1.59, "HSE06": -1.58, "PBEsol": -1.53}, "initial-state_part_in_r²SCAN_eV": -0.93, "final-state_part_in_r²SCAN_eV": -0.66}], "in_r²SCAN": {"bader_charge_without_and_with_the_hole_e": [-1.49, -0.84], "correction_for_the_hole's_images_already_included_eV": 2.13}}], "agreement_of_the_functionals": {"shifts_whose_sign_they_agree_on": 6, "shifts_whose_sign_they_disagree_on": 0, "other_shifts_within_0.1_eV_of_zero_in_one_or_more": 2, "their_mean_span": "0.05 eV, or 5% of the shifts' mean size"}, "clean_face's_top_atoms'_binding_energies_in_r²SCAN_eV": ["O bonded to H and Si, 0.3 Å deep: 538.52", "O bonded to 2 Si, 1.3 Å deep: 538.13", "O bonded to 2 Si, 1.9 Å deep: 538.04", "O bonded to 2 Si, 2.9 Å deep: 537.98"], "structure": {"about": "In Å, with z along the outward normal. The atoms with lines are numbered, and the rest of the species and the slab's nearest atoms follow.", "cell_ang": [[12.857, 0.0, 0.0], [-2.052, 12.692, 0.0], [0.0, 0.0, 25.0]], "atoms": ["Hf1 0.00 0.00 0.00", "O2 0.39 1.97 0.03", "N3 -1.59 -0.02 1.24", "C4 -2.79 0.65 0.74", "C5 -1.54 0.48 3.67", "O6 2.16 0.07 -1.34", "O7 -0.95 -0.44 -1.67", "C -3.88 -0.32 0.29", "C -1.72 -0.57 2.58", "H -3.50 -0.98 -0.49", "H -4.24 -0.93 1.11", "H -4.73 0.23 -0.12", "H -3.18 1.35 1.49", "H -2.50 1.27 -0.12", "H -0.97 -1.35 2.71", "H -2.70 -1.06 2.70", "H -2.27 1.29 3.57", "H -1.66 0.04 4.66", "H -0.54 0.93 3.61", "C -0.19 -3.23 0.25", "C 0.95 -2.77 1.13", "N 1.19 -1.34 0.97", "C 2.27 -0.82 1.79", "C 3.67 -1.33 1.44", "H -1.13 -2.71 0.48", "H -0.37 -4.30 0.37", "H 0.05 -3.06 -0.80", "H 0.72 -2.99 2.19", "H 1.84 -3.35 0.88", "H 2.07 -1.05 2.85", "H 2.27 0.28 1.72", "H 3.96 -1.06 0.42", "H 3.73 -2.42 1.53", "H 4.42 -0.90 2.11", "H 1.23 2.35 -0.25", "H 2.51 -0.79 -1.09", "Si -1.24 -0.98 -3.14", "Si 2.54 0.72 -2.81", "H -0.80 2.84 -0.75", "H -3.79 2.85 -1.33", "O -1.52 3.27 -1.29", "O 1.24 1.59 -3.17", "O -0.40 -2.35 -3.38", "O -0.76 0.14 -4.23", "O 2.77 -0.45 -3.89", "O 3.83 1.68 -2.68", "O 2.70 -3.47 -1.68", "O -2.79 -1.38 -3.43", "H 3.61 -3.46 -1.36", "O -5.31 -1.52 -2.69", "O -1.59 -4.68 -2.71", "Si -0.53 -3.92 -3.67", "O -4.70 2.86 -1.66", "O 0.94 -4.53 -3.39", "Si -4.25 -0.75 -3.65", "O -4.13 0.82 -3.27", "Si 0.03 1.55 -4.24", "O 5.91 -3.23 -1.36", "Si 2.48 -4.13 -3.16"]}, "run_times": ["the ground state of a slab in VASP, in PBEsol and then r²SCAN and then HSE06, with its answer to a field (144 atoms): 3,020 s on 16 vCPUs (AMD EPYC).", "a core hole of a slab in VASP, in PBEsol and then r²SCAN and then HSE06, 7 runs (144 atoms): 654 to 1,597 s each on 16 vCPUs (AMD EPYC, Intel Xeon)."]}